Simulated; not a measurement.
{"material": "amorphous Ta₆₁Nb₁₇Bi₁₁Ge₁₁ oxide", "family": "optical oxide films and glasses", "design": {"base": "Ta", "second": "Nb", "second_percent": 17, "third": "Ge", "third_percent": 11, "fourth": "Bi", "fourth_percent": 11}, "nominal_atomic_percent": {"Bi": 3.3, "Ge": 3.3, "Nb": 5.1, "O": 70.01, "Ta": 18.29}, "method": "One cell of this glass, which learned potentials quenched from the melt and DFT then relaxed. One cell's values scatter about the glass's. Springs kept the hot anions from pairing. So fast a quench leaves more disorder than a real glass has, and the composition may really crystallise or unmix. VASP then calculated the cells in r²SCAN+rVV10 at one k-point, without spin. A cell counts as relaxed if no force is over 0.15 eV/Å. A learned potential proposes how the ions follow a strain or a field, and directions in which it slides are pinned. That can leave one cell's modulus a fifth too high. The moduli are Voigt's averages, an upper bound. Neighbours are counted within 1.32 times the cation's usual distance to its three nearest anions, and their means are over the cations. The mean bond length averages each kind of bond's median. The formation energy is from the elements' crystals and molecules, whose runs had their own cutoff and k-meshes, with no correction. The electrons' responses are plain r²SCAN's. The spectrum is of independent electrons on a finer mesh, with the empty bands raised by HSE06's shift. Tauc's line is fitted where α is 30,000 to 200,000 per cm, and no gap is given where it ends well below the cells' lowest transitions. The index is at 633 nm, from ε∞ in a finite field, with that spectrum's dispersion.", "check_against_measurements": {"summary": "Against measurements on dense films and bulk glasses of oxides and oxynitrides, this method's mean error, and its root-mean-square error in a change, were: density 1% low and 5% (45 cases); Young's modulus 18% low and 21% (29 cases); index 1% high and 3% (34 cases); dielectric constant κ 3% low and 37% (76 cases); Tauc gap 13% low and 23% (31 cases, and 1 with no value). Over amorphous materials of all sorts, they were 1% high and 2% for 50 bond lengths, and 1% high and 13% for 53 coordination numbers. No formation energy or thermal conductivity was compared.", "properties": {"density": {"bar": "met", "least_change_taken_as_resolved": "12%"}, "Young's modulus": {"bar": "missed, with an error in a change of 21% (23% among films), against a bar of 11% and 64% for predicting no change", "least_change_taken_as_resolved": "26%"}, "refractive index": {"bar": "missed, with an error in a change of 4.1% among films, against a bar of 3.5% and 19% for predicting no change", "least_change_taken_as_resolved": "7%"}, "dielectric constant κ": {"bar": "missed, with an error in a change of 37% (45% among films), against a bar of 15% and 90% for predicting no change", "least_change_taken_as_resolved": "57%"}, "Tauc gap": {"bar": "missed, with an error in a change of 23%, against a bar of 9% and 39% for predicting no change", "least_change_taken_as_resolved": "26%"}, "mean bond length": {"bar": "missed, with an error in a change of 2.7% among films, against a bar of 2% and 22% for predicting no change", "least_change_taken_as_resolved": "4%"}, "mean coordination number": {"bar": "missed, with an error in a change of 13% (15% among films), against a bar of 10% and 69% for predicting no change", "least_change_taken_as_resolved": "17%"}}}, "atoms_in_the_cell": {"Bi": 3, "Ge": 3, "Nb": 5, "O": 68, "Ta": 18}, "density_g_per_cm3": 6.434, "youngs_modulus_gpa": 77.776, "mean_coordination": 5.345, "mean_bond_length_angstrom": 1.963, "formation_energy_ev_per_atom": -2.747, "static_dielectric_constant": 17.998, "refractive_index": 2.053, "tauc_gap_ev": 4.454, "bulk_modulus_gpa": 58.374, "shear_modulus_gpa": 30.43, "electronic_dielectric_constant": 4.033, "hse06_gap_between_levels_at_gamma_ev": 4.216, "failures": [], "structure_from_the_learned_potential": {"cubic_cell_side_angstrom": 11.365, "positions_angstrom": {"Bi": [[10.831, 10.081, 3.45], [2.233, 0.594, 3.817], [3.455, 9.208, 1.587]], "Ge": [[3.599, 3.681, 11.34], [8.9, 0.233, 6.138], [0.662, 10.211, 10.505]], "Nb": [[9.97, 2.541, 3.798], [0.853, 0.375, 7.454], [3.786, 6.519, 5.083], [5.982, 6.542, 10.378], [9.206, 5.382, 9.479]], "O": [[3.963, 10.582, 3.201], [3.423, 4.786, 6.523], [7.556, 10.256, 10.84], [7.52, 5.198, 10.117], [10.525, 5.895, 1.382], [0.622, 1.76, 8.708], [0.912, 7.6, 8.751], [2.894, 5.882, 8.866], [1.853, 1.591, 6.373], [4.938, 0.849, 7.117], [5.439, 6.408, 5.878], [10.604, 0.353, 6.566], [10.483, 9.751, 11.164], [7.099, 7.897, 10.099], [0.038, 1.479, 3.456], [8.355, 8.179, 1.197], [4.842, 9.804, 6.079], [6.486, 11.145, 3.955], [7.908, 1.177, 7.221], [9.63, 7.048, 10.382], [2.869, 0.327, 8.696], [10.515, 4.349, 10.427], [3.539, 4.486, 1.47], [1.729, 3.615, 4.805], [0.524, 10.26, 8.731], [1.31, 10.49, 2.462], [5.527, 6.157, 8.502], [9.102, 4.021, 8.117], [10.123, 4.28, 3.325], [8.576, 6.754, 3.543], [9.057, 10.655, 2.265], [1.147, 5.734, 3.221], [10.091, 2.976, 5.672], [9.1, 9.104, 8.809], [0.873, 3.702, 1.681], [1.587, 6.287, 11.271], [4.232, 7.44, 10.694], [1.885, 3.552, 10.684], [1.271, 0.446, 10.962], [6.2, 6.027, 3.442], [8.771, 0.91, 4.544], [11.004, 8.083, 3.039], [8.128, 4.863, 5.663], [0.431, 4.369, 7.225], [5.834, 3.526, 7.681], [10.559, 6.031, 5.282], [8.613, 9.909, 6.162], [3.816, 1.951, 10.988], [6.797, 8.375, 4.26], [3.99, 8.075, 4.091], [2.031, 10.3, 6.588], [5.648, 8.833, 2.168], [1.889, 9.05, 10.931], [3.162, 8.793, 8.361], [6.573, 0.646, 1.206], [4.704, 4.495, 10.258], [6.265, 1.417, 9.759], [2.91, 2.256, 2.795], [5.386, 10.374, 9.049], [3.039, 3.074, 8.353], [2.257, 7.262, 6.103], [6.292, 6.375, 0.893], [4.44, 10.477, 0.214], [7.779, 7.495, 6.5], [11.058, 8.645, 6.441], [9.712, 6.426, 7.808], [8.53, 2.187, 2.499], [3.649, 5.173, 3.879]], "Ta": [[5.357, 9.617, 4.243], [5.997, 11.213, 10.911], [6.272, 1.762, 7.936], [2.46, 7.354, 9.961], [10.696, 6.254, 3.359], [0.349, 4.928, 0.385], [1.431, 8.501, 7.199], [2.313, 4.066, 2.975], [9.907, 4.671, 6.509], [1.944, 3.503, 6.669], [7.74, 0.49, 2.689], [4.344, 4.743, 8.281], [4.095, 10.411, 7.78], [8.873, 8.74, 10.83], [7.249, 6.38, 5.022], [2.204, 1.727, 9.892], [9.285, 8.348, 7.179], [6.96, 7.419, 2.317]]}}, "structure_relaxed_by_dft": {"cubic_cell_side_angstrom": 11.342, "positions_angstrom": {"Bi": [[10.814, 10.122, 3.401], [2.245, 0.608, 3.813], [3.397, 9.194, 1.595]], "Ge": [[3.594, 3.702, 11.321], [8.909, 0.209, 6.117], [0.66, 10.207, 10.483]], "Nb": [[9.976, 2.532, 3.783], [0.887, 0.381, 7.437], [3.786, 6.503, 5.054], [5.954, 6.52, 10.375], [9.179, 5.346, 9.482]], "O": [[3.975, 10.583, 3.208], [3.41, 4.756, 6.495], [7.522, 10.221, 10.838], [7.49, 5.173, 10.112], [10.494, 5.878, 1.398], [0.632, 1.785, 8.658], [0.891, 7.575, 8.731], [2.891, 5.876, 8.834], [1.896, 1.573, 6.327], [4.92, 0.841, 7.111], [5.41, 6.385, 5.898], [10.622, 0.322, 6.522], [10.465, 9.739, 11.159], [7.093, 7.863, 10.099], [0.054, 1.432, 3.422], [8.342, 8.135, 1.206], [4.834, 9.766, 6.063], [6.501, 11.128, 3.97], [7.908, 1.166, 7.173], [9.614, 7.018, 10.362], [2.85, 0.33, 8.681], [10.487, 4.314, 10.427], [3.514, 4.542, 1.457], [1.695, 3.597, 4.789], [0.536, 10.232, 8.703], [1.367, 10.448, 2.426], [5.518, 6.173, 8.483], [9.072, 3.984, 8.111], [10.144, 4.277, 3.343], [8.544, 6.707, 3.54], [9.033, 10.657, 2.197], [1.157, 5.744, 3.231], [10.063, 2.941, 5.663], [9.09, 9.078, 8.802], [0.858, 3.687, 1.684], [1.577, 6.3, 11.25], [4.219, 7.437, 10.68], [1.882, 3.582, 10.662], [1.242, 0.478, 10.925], [6.146, 6.017, 3.462], [8.817, 0.859, 4.506], [10.963, 8.09, 3.045], [8.092, 4.835, 5.668], [0.413, 4.372, 7.207], [5.82, 3.531, 7.649], [10.513, 6.046, 5.287], [8.604, 9.862, 6.14], [3.812, 1.963, 10.983], [6.798, 8.345, 4.263], [3.986, 8.052, 4.059], [2.071, 10.283, 6.576], [5.653, 8.845, 2.176], [1.896, 9.052, 10.92], [3.14, 8.766, 8.36], [6.548, 0.671, 1.204], [4.71, 4.494, 10.225], [6.253, 1.413, 9.727], [2.925, 2.271, 2.767], [5.354, 10.34, 9.049], [3.028, 3.072, 8.346], [2.266, 7.244, 6.08], [6.244, 6.347, 0.911], [4.393, 10.495, 0.234], [7.744, 7.464, 6.52], [11.039, 8.635, 6.419], [9.692, 6.386, 7.801], [8.51, 2.223, 2.518], [3.665, 5.12, 3.883]], "Ta": [[5.362, 9.605, 4.22], [5.965, 11.2, 10.894], [6.276, 1.764, 7.902], [2.452, 7.357, 9.927], [10.67, 6.26, 3.365], [0.354, 4.924, 0.385], [1.43, 8.483, 7.184], [2.3, 4.072, 2.973], [9.878, 4.649, 6.507], [1.929, 3.492, 6.657], [7.728, 0.513, 2.677], [4.348, 4.749, 8.243], [4.084, 10.39, 7.749], [8.851, 8.719, 10.82], [7.225, 6.364, 5.032], [2.21, 1.751, 9.869], [9.273, 8.308, 7.173], [6.93, 7.398, 2.326]]}}, "run_times": ["melt and quench on the learned potential PET-MAD-S 1.6 (with VASP's single points, to correct its pressure), 6 runs (97 to 103 atoms): 7,673 to 9,309 s each on 4 vCPUs (AMD EPYC).", "r²SCAN+rVV10 relaxation in VASP, 6 runs (97 to 103 atoms): 792 to 4,787 s each on 16 vCPUs (AMD EPYC, Intel Xeon).", "r²SCAN response to a field in VASP, 4 runs (97 to 103 atoms): 1,415 to 4,043 s each on 16 vCPUs (AMD EPYC, Intel Xeon).", "r²SCAN response to a field in VASP (again, by damped steps, as the Born charges had missed their sum rule), 2 runs (97 atoms): 2,419 to 2,564 s each on 16 vCPUs (Intel Xeon).", "r²SCAN+rVV10 force constants in VASP, 4 runs (97 to 103 atoms): 881 to 1,728 s each on 16 vCPUs (AMD EPYC, Intel Xeon).", "r²SCAN+rVV10 elastic constants in VASP, 6 runs (97 to 103 atoms): 1,582 to 2,483 s each on 16 vCPUs (AMD EPYC, Intel Xeon).", "HSE06 levels in VASP, 4 runs (97 to 103 atoms): 272 to 502 s each on 16 vCPUs (AMD EPYC, Intel Xeon).", "r²SCAN optical spectrum in VASP, 4 runs (97 to 103 atoms): 494 to 1,239 s each on 16 vCPUs (AMD EPYC, Intel Xeon)."]}